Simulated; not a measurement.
{"formula": "Hf3Fe8In", "space_group": "R3m", "property": "orbital make-up of the electronic states", "method": {"name": "r²SCAN, with Löwdin's projections of the states", "program": "our DFT code", "known_error": "In our tests on 61 crystals, our DFT code and VASP agreed within 0.05 eV on a centre and 1 point on a share nine times in ten, but another choice of orbitals often changes a share by 10 to 60% of itself, and typically moves a centre by 0.1 eV, or by 0.3 for an early metal's d and 0.7 for a metal's p."}, "notes": ["Our DFT code projects the states on free atoms' orbitals, made orthogonal by Löwdin's method, and our own script averages over energy, so counts and shares are approximate.", "A shell's centre is the mean energy of the middle 80% of its filled states, over all its element's atoms, and its marks are the means around their 10% and 90% points. Its count includes its share of the bonds, so a formally empty shell has one too.", "Energies are from the Fermi level, and states are counted down to −12 eV, or −17 for Hf 5d, In 5s and In 5p. A shell may have gaps between its marks, so its centre is a mean and needn't be a level. Weight in a distant band can pull a mark far out, and the centre too.", "Densities of states are of both spins, and are converged to about 5%, except beside narrow peaks and in dips. Those at the Fermi level are averaged over about 0.1 eV, so beside a steep edge they take in its tail.", "The rest of the states lies in shells that aren't named, such as most elements' outer s, or in no orbital, as between the atoms. Most metals' empty p shells aren't projected on, so their neighbours' counts and shares take in part of that weight.", "These states are calculated without spin–orbit coupling, which would split Hf 5d and In 5p.", "The remaining notes are on the crystal's structure and ground state.", "r²SCAN puts the magnetic metals Cr, Fe and Co too low in energy beside many of their compounds, so one that has been made can seem unstable, most of all where that element is among its competing phases.", "r²SCAN can give a metal moments that are too large, or that the real one lacks, and can choose the wrong order."], "structure": {"cell": {"a": 4.965, "c": 24.339}, "sites": [["Hf", "3a", 0, 0, 0], ["Hf", "3a", 0, 0, 0.1259], ["Hf", "3a", 0, 0, 0.5025], ["Fe", "3a", 0, 0, 0.3136], ["Fe", "3a", 0, 0, 0.8132], ["Fe", "9b", 0.1656, 0.8344, 0.3975], ["Fe", "9b", 0.1676, 0.8324, 0.8959], ["In", "3a", 0, 0, 0.627]], "relaxed_in": "r²SCAN", "starting_structure": "a guess, made by putting other elements into a known structure and scaling its cell"}, "values": {"filled_shells": {"Hf 5d": {"electrons_per_atom": 3.2, "centre_eV": -2.33, "lower_mark_eV": -4.7, "upper_mark_eV": -0.6}, "Fe 3d": {"electrons_per_atom": 6.8, "centre_eV": -2.36, "lower_mark_eV": -4.1, "upper_mark_eV": -0.8}, "In 5s": {"electrons_per_atom": 1.2, "centre_eV": -6.62, "lower_mark_eV": -8.5, "upper_mark_eV": -2.2}, "In 5p": {"electrons_per_atom": 2.7, "centre_eV": -3.44, "lower_mark_eV": -6.0, "upper_mark_eV": -0.9}}, "states_at_the_fermi_level_per_eV_per_atom": 0.63, "mean_states_per_eV_per_atom_in_ranges_from_the_fermi_level": {"−1.5 to 0 eV": 1.25, "−0.3 to 0 eV": 0.76, "0 to 0.3 eV": 0.46, "0 to 1.5 eV": 0.72}, "shares_at_the_fermi_level_percent": {"Fe 3d": 59, "Hf 5d": 21, "In 5p": 4, "the rest": 16}, "states_at_the_fermi_level_per_eV_per_atom_of_its_element": {"Hf 5d": 0.52, "Fe 3d": 0.56, "In 5s": 0.03, "In 5p": 0.32}}, "ground_state": {"method": "r²SCAN", "program": "our DFT code", "energy_above_hull_meV_per_atom": 12, "magnetic_order": "ferrimagnetic"}, "notes_on_the_results": {"notes": ["Within 1.5 eV of the Fermi level the density of states, per eV and atom and averaged over about 0.1 eV, is highest (2.11) at −1.20 eV. It stays above half of that from −1.83 to −0.78 eV, which reaches beyond those 1.5 eV. Within 1.5 eV of the Fermi level it is lowest (0.43) at +0.60 eV."]}, "run_times": {"this_property": ["Our DFT code, r²SCAN single point with density of states (12 atoms, 9×9×9 k-mesh, 16×16×16 k-mesh for the density of states, spin-polarised): 4.8 min on 16 vCPUs (AMD EPYC)."]}}